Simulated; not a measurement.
{"formula": "HfZr3C2", "space_group": "P-3m1", "property": "relaxed structure and formation energy", "method": {"name": "r²SCAN", "program": "dft", "known_error": "On alloys and other crystals with few anions or none in our tests, it missed measured formation enthalpies by 0.05 eV per atom and volumes by 1.5% on average. Its competing phases and elements may have used any of our builds. Put on one zero, their energies agreed within 0.13 meV per atom in nine of ten, but about one magnetic run in fifty ended in another state."}, "notes": ["A learned potential took the relaxation's first steps, and DFT finished it. No distortion of lower symmetry was looked for, except any that an order of spins or orbitals brings, so the crystal may be unstable against one.", "The values with spin–orbit coupling rest on a further run, with no atom moved and the spins started along c. All the others leave it out.", "The hull is built from a list of measured and predicted phases of these elements, in the same method. Most of those were relaxed by a learned potential and then loosely by DFT, which in a few left the potential's cell as it was.", "In our tests the cohesive energies of 22 transition metals missed by 0.4 eV per atom on average, and a compound carries its elements' errors in proportion.", "The states at the Fermi level are averaged over about 0.1 eV.", "A label such as C1 counts that element's sites, in the structure's order.", "The formation energy is relative to hcp Hf, ω-Zr (lower in r²SCAN than its usual form) and graphite.", "Our list of phases has no other structure of this formula, so none was compared."], "caution": "Some of these results are doubtful; see the notes after them.", "values": {"formation_energy_eV_per_atom": -0.699, "energy_above_hull_meV_per_atom": 53, "cohesive_energy_eV_per_atom": 7.14, "band_gap_eV": 0.0, "states_at_fermi_level_per_eV_per_atom": 0.55, "unenhanced_sommerfeld_coefficient_mJ_per_K2_per_mol_of_atoms": 1.3, "density_g_per_cm3": 7.69, "volume_Å3_per_atom": 17.15, "magnetic_order": "antiferromagnetic", "kind_of_order_is_decided_in_this_method": true, "net_moment_μB_per_formula_unit": 0.0, "formation_energy_with_spin_orbit_eV_per_atom": -0.7, "band_gap_with_spin_orbit_eV": 0.0, "states_at_fermi_level_with_spin_orbit_per_eV_per_atom": 0.57, "dimensions_of_bonding": 3, "is_polar": false, "nearest_neighbours_Å": {"Hf–C": 2.27, "Zr–C": 2.3}, "neighbours": {"Hf": "3 C at 2.27 Å and 12 Zr (3 at 3.16, 6 at 3.31 and 3 at 3.48 Å)", "Zr": "3 C at 2.30 Å, 4 Hf (1 at 3.16, 2 at 3.31 and 1 at 3.48 Å) and 8 Zr (2 at 3.19, 4 at 3.31 and 2 at 3.44 Å)", "C1": "6 Zr at 2.30 Å [CZr₆ octahedron]", "C2": "2 Hf at 2.27 Å and 4 Zr at 2.30 Å [CHf₂Zr₄ octahedron]"}, "lowest_mixture_of_other_formulas": [{"formula": "Zr2C", "space_group": "Fd-3m", "share_of_atoms": 0.7, "formation_energy_eV_per_atom": -0.741, "structure_is_by_analogy": true}, {"formula": "Hf3C2", "space_group": "Fddd", "share_of_atoms": 0.25, "formation_energy_eV_per_atom": -0.929, "structure_is_from": "Alexandria"}, {"formula": "HfZr2", "space_group": "P6/mmm", "share_of_atoms": 0.05, "formation_energy_eV_per_atom": -0.03, "structure_is_from": "OQMD"}], "energy_above_that_mixture_meV_per_atom": 53}, "structure": {"cell": {"a": 6.62, "c": 5.421}, "sites": [["Hf", "2d", "1/3", "2/3", 0.2266], ["Zr", "6i", 0.1665, 0.8335, 0.7638], ["C", "1a", 0, 0, 0], ["C", "3e", 0.5, 0, 0]], "relaxed_in": "r²SCAN", "before_relaxation": {"source": "a calculated one from the Alexandria database", "space_group": "P-3m1", "cell": {"a": 6.642, "c": 5.423}, "sites": [["Hf", "2d", "1/3", "2/3", 0.2267], ["Zr", "6i", 0.1663, 0.8337, 0.7631], ["C", "1a", 0, 0, 0], ["C", "3e", 0.5, 0, 0]]}}, "notes_on_the_results": {"notes": ["Through its 3 C, Hf shares edges with 3 Zr, and corners with 3 Hf (Hf–C–Hf 180°) and 6 Zr. Through its 3 C, Zr shares edges with 1 Hf and 2 Zr, and corners with 2 Hf and 7 Zr (Zr–C–Zr 92 to 180°).", "Only some starts reach its moments, and DFT often gives such a metal moments that the real one lacks, so this one's may not be real."]}, "run_times": {"relaxation_and_ground_state": ["The learned potential PET-MAD, first guess at the structure, which DFT may not use (12 atoms): 15 s on 4 vCPUs (AMD EPYC).", "r²SCAN single point, 8 runs (12 atoms): from 10 s (189 k-points, light settings) to 49 s (189 k-points, spin-polarised, light settings) on 4 vCPUs (AMD EPYC), summing to 3.3 min.", "r²SCAN single point, 5 runs (spin-polarised): from 13 s (12 atoms, 189 k-points, light settings) to 52 s (12 atoms, 576 k-points) on 16 vCPUs (AMD EPYC), summing to 2.4 min.", "r²SCAN relaxation, 2 runs (12 atoms, 243 k-points): 11 s (6 steps) and 39 s (spin-polarised, 5 steps) on 16 vCPUs (AMD EPYC).", "r²SCAN single point with band energies (12 atoms, 576 k-points, bands at 148 k-points, spin-polarised): 61 s on 16 vCPUs (AMD EPYC).", "r²SCAN single point with density of states (12 atoms, 150 k-points, 1,200-point k-mesh for the density of states, spin-polarised): 39 s on 16 vCPUs (AMD EPYC).", "r²SCAN+SOC single point with density of states (12 atoms, 150 k-points, 1,200-point k-mesh for the density of states): 5.0 min on 16 vCPUs (AMD EPYC).", "Together these used 2.9 vCPU-hours."]}}